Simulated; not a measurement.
{"formula": "InSe2", "space_group": "C2/m", "property": "point defect", "of": {"defect": "Se vacancy", "site_is_one_of": [["Se", "4i", 0.3174, 0, 0.866], ["Se", "4i", 0.4055, 0, 0.4062]]}, "method": {"name": "r²SCAN+rVV10 supercell at one k-point, searched from several starting structures in PBEsol, corrected for its size, and set against HSE06's band edges", "program": "VASP 6.6.1, with our DFT code for the band edges and the permittivity, and pydefect 0.10.1 for the correction", "known_error": "Seven anion vacancies' levels were 0.6 eV from measured ones on average; formation energies were 0.5 eV off for Schottky and Frenkel pairs, nearly all in halides, and a like calculation of neutral oxygen vacancies was 0.8 eV off."}, "notes": ["Charges from +2 to −2 were calculated, in a supercell of 48 atoms whose images lie 10.7 Å apart. There, at one mean-value k-point, away from Γ, VASP relaxed 15 defect structures with PBEsol, and then, with r²SCAN+rVV10, the best at each charge that the defect held. A relaxation stops, often at its first step in the second functional, once it is predicted to gain under 4 meV more in the first or 8 meV in the second, and that gain is counted. One that runs out of steps may have up to 50 meV left. The size correction (after Kumagai and Oba) uses a static permittivity of 11.2 to 15.9 by axis."], "caution": "Some of these results are doubtful; see the notes after them.", "values": {"stable_charges": null, "transition_levels": null, "formation_energy_with_fermi_level_at_valence_band_top_eV": null, "formation_energy_with_fermi_level_in_mid_gap_eV": null}, "structure": {"cell": {"a": 7.285, "b": 3.909, "c": 11.072, "beta": 96.51}, "sites": [["In", "4i", 0.0213, 0, 0.2512], ["Se", "4i", 0.3174, 0, 0.866], ["Se", "4i", 0.4055, 0, 0.4062]], "relaxed_in": "r²SCAN+rVV10", "starting_structure": "a calculated one from the Alexandria database"}, "ground_state": {"method": "r²SCAN+rVV10", "program": "our DFT code", "energy_above_hull_meV_per_atom": 49, "magnetic_order": "none"}, "notes_on_the_results": {"notes": ["The band edges are HSE06's, by our DFT code, 0.9 eV apart. Aligned by the mean electrostatic potential, HSE06's valence-band top lies 0.22 eV below r²SCAN+rVV10's, and its conduction-band bottom 0.16 eV above r²SCAN+rVV10's, whose gap is 0.48 eV with the supercell's settings. Unless it is said below, a deep level stays put while those edges move, so its depth changes by that edge's shift.", "The defect's levels aren't settled, since at a charge of 0 the whole cell rearranged. Started from the same rearrangement, the perfect supercell falls by 0.42 eV in PBEsol, so at the search's rough settings the crystal itself isn't stable.", "The study goes on without counting those runs of the defect, so none of the numbers below is settled. Started from the distortion around one of the defect's states, the perfect supercell falls by 0.42 eV in PBEsol, and each state's energy may hold a gain of that kind. As the Fermi level rises through the gap, the defect's charge goes from 0 to −2. (0/−2) isn't settled: at a charge of −1, its hole might trap itself in so polar a crystal, and no distortion that would trap it was calculated. Whatever that state's energy, the charges 0 and −2 cross 0.63 eV above the valence-band top and 0.24 eV below the conduction-band bottom. The charge of 0 may not be stable at all, since the state at a charge of −1 may lie lower.", "At a charge of 0, its nearest Se (at first 2.36 Å away) moves about 0.1 Å inwards, and its 2 nearest In (at first 2.79 Å away) move about 0.15 Å outwards. At a charge of −2, its nearest Se (at first 2.36 Å away) moves about 0.05 Å inwards, and its 2 nearest In (at first 2.79 Å away) move about 0.25 Å outwards.", "Formation energy, not settled: 0.51 eV with the Fermi level in mid-gap (0.51 eV at the valence-band top and 0.04 eV at the conduction-band bottom), under the conditions of growth that favour the defect most, with a chemical potential, counted from the element at 0 K, of 0.00 eV for Se, in equilibrium with elemental Se. These energies put the crystal 49 meV per atom above its competing phases of other formulas, so it is taken as level with them, which narrows the chemical potentials' range or fixes them.", "At a charge of 0 at least one starting structure didn't settle, or rearranged the whole cell, and is left out. It didn't settle on every site, so a lower one may have been missed.", "These further numbers aren't settled. A state at a charge of −1 isn't counted, since a carrier might trap itself more deeply. Another state at a charge of 0 isn't counted, since the whole cell rearranged. If they are counted, then by r²SCAN+rVV10's own states, at +2, 0, −1 and −2, the metastable (−1/−2) lies 0.41 eV below the conduction-band bottom, and (0/−2) lies 0.21 eV below the conduction-band bottom. A rearranged cell's energy may include the 0.42 eV that the perfect supercell gains too. The formation energy in mid-gap is then 0.46 eV, under the conditions of growth that favour the defect most.", "The remaining notes are on the crystal's structure and ground state.", "In r²SCAN+rVV10, a gap as narrow as this crystal's is often half the real one, or less."]}, "run_times": {"this_property": ["Our DFT code, r²SCAN single point, 2 runs (6 atoms): 4 s (60 k-points) and 12 s (288 k-points) on 4 vCPUs (AMD EPYC).", "Our DFT code, r²SCAN single point with band energies (6 atoms, 192 k-points, bands at 234 k-points): 9 s on 16 vCPUs (AMD EPYC).", "Our DFT code, r²SCAN single point with band energies, 3 runs (6 atoms): from 7 s (144 k-points, bands at 4 k-points) to 12 s (192 k-points, bands at 22 k-points) on 4 vCPUs (AMD EPYC), summing to 28 s.", "Our DFT code, HSE06 single point with band energies (6 atoms, 98 k-points, bands at 6 k-points): 99 s on 16 vCPUs (AMD EPYC).", "Our DFT code, r²SCAN DFPT Γ-point phonons, permittivity and Born charges with their ground state (6 atoms, 192 k-points, further k-points of its own for the field's response): 3.3 min on 16 vCPUs (Intel Xeon).", "pydefect, finite-size charge corrections, 14 runs: 2 to 3 s each on 4 vCPUs, summing to 31 s.", "Its runs, timed or not, include those on the perfect crystal, and any on an element, but not those behind its hull of competing phases."]}}